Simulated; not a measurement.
{"formula": "Pd3Pt3B2", "space_group": "Cmcm", "property": "relaxed structure and formation energy", "method": {"name": "r²SCAN", "program": "our DFT code", "known_error": "On alloys and other crystals with few anions or none in our tests, it missed measured formation enthalpies by 0.05 eV per atom and volumes by 1.5% on average. Its competing phases and elements may have used any of our builds. Put on one zero, their energies agreed within 0.13 meV per atom in nine of ten, but about one magnetic run in fifty ended in another state."}, "notes": ["A learned potential took the relaxation's first steps, and DFT finished it. No distortion of lower symmetry was looked for, except any that an order of spins or orbitals brings, so the crystal may be unstable against one.", "The values with spin–orbit coupling rest on a further run, with no atom moved. All the others leave it out. In our tests on six compounds, our DFT code and VASP differed by 0.01 eV per atom on average in the coupling's effect on the formation energy.", "The hull is built from a list of measured and predicted phases of these elements, in the same method. Most of those were relaxed by a learned potential and then loosely by DFT, which in a few left the potential's cell as it was.", "In our tests the cohesive energies of 22 transition metals missed by 0.4 eV per atom on average, and a compound carries its elements' errors in proportion.", "The states at the Fermi level are averaged over about 0.1 eV.", "A label such as Pd1 counts that element's sites, in the structure's order.", "The formation energy is relative to fcc Pd (ferromagnetic in r²SCAN, unlike the real metal; the moments lower that metal by about 10 meV per Pd atom), fcc Pt and α-rhombohedral B.", "Our list of phases has no other structure of this formula, so none was compared."], "values": {"formation_energy_eV_per_atom": -0.236, "energy_above_hull_meV_per_atom": 23, "cohesive_energy_eV_per_atom": 5.45, "band_gap_eV": 0.0, "states_at_fermi_level_per_eV_per_atom": 0.41, "unenhanced_sommerfeld_coefficient_mJ_per_K2_per_mol_of_atoms": 0.97, "density_g_per_cm3": 14.38, "volume_Å3_per_atom": 13.37, "magnetic_order": "none", "formation_energy_with_spin_orbit_eV_per_atom": -0.218, "band_gap_with_spin_orbit_eV": 0.0, "states_at_fermi_level_with_spin_orbit_per_eV_per_atom": 0.42, "dimensions_of_bonding": 3, "is_polar": false, "nearest_neighbours_Å": {"Pd–B": 2.09, "Pt–B": 2.12}, "neighbours": {"Pd1": "4 B at 2.46 Å, 5 Pt (2 at 2.71, 2 at 2.75 and 1 at 3.13 Å) and 4 Pd at 2.77 Å", "Pd2": "1 B at 2.09 Å, 4 Pd (1 at 2.76, 2 at 2.77 and 1 at 2.83 Å) and 6 Pt (2 at 2.77, 2 at 2.81 and 2 at 2.83 Å)", "Pt1": "2 B at 2.12 Å (92° apart), 7 Pd (2 at 2.75, 4 at 2.81 and 1 at 3.13 Å) and 2 Pt at 2.87 Å", "Pt2": "3 B (1 at 2.14 and 2 at 2.24 Å), 5 Pd (1 at 2.71, 2 at 2.77 and 2 at 2.83 Å) and 3 Pt (2 at 2.78 and 1 at 2.87 Å)", "B": "3 Pd (1 at 2.09 and 2 at 2.46 Å) and 4 Pt (1 at 2.12, 1 at 2.14 and 2 at 2.24 Å)"}, "lowest_mixture_of_other_formulas": [{"formula": "Pt3B", "space_group": "P222_1", "share_of_atoms": 0.357, "formation_energy_eV_per_atom": -0.238, "structure_is_by_analogy": true}, {"formula": "Pd5B", "space_group": "P2_1/c", "share_of_atoms": 0.321, "formation_energy_eV_per_atom": -0.226, "structure_is_from": "the Materials Project"}, {"formula": "PdPtB", "space_group": "Pmn2_1", "share_of_atoms": 0.321, "formation_energy_eV_per_atom": -0.314, "structure_is_from": "Alexandria"}], "energy_above_that_mixture_meV_per_atom": 23}, "structure": {"cell": {"a": 3.718, "b": 10.321, "c": 11.146}, "sites": [["Pd", "4c", 0, 0.1354, 0.25], ["Pd", "8f", 0, 0.4872, 0.1262], ["Pt", "4c", 0, 0.8323, 0.25], ["Pt", "8f", 0, 0.1501, 0.0074], ["B", "8f", 0, 0.3111, 0.6136]], "relaxed_in": "r²SCAN", "before_relaxation": {"source": "a calculated one from the Alexandria database", "space_group": "Cmcm", "cell": {"a": 3.699, "b": 10.556, "c": 11.218}, "sites": [["Pd", "4c", 0, 0.1382, 0.25], ["Pd", "8f", 0, 0.4889, 0.1261], ["Pt", "4c", 0, 0.8342, 0.25], ["Pt", "8f", 0, 0.1509, 0.0067], ["B", "8f", 0, 0.3102, 0.615]]}}, "notes_on_the_results": {"notes": ["No lower state came from starting with parallel spins."]}, "run_times": {"relaxation_and_ground_state": ["The learned potential PET-MAD, first guess at the structure, which DFT may not use (16 atoms): 10 s on 4 vCPUs (AMD EPYC).", "Our DFT code, r²SCAN single point, 2 runs (16 atoms): 12 s (180 k-points, light settings) and 31 s (40 k-points, spin-polarised) on 4 vCPUs.", "Our DFT code, r²SCAN single point, 3 runs (16 atoms): from 10 s (450 k-points) to 21 s (180 k-points, spin-polarised, light settings) on 16 vCPUs, summing to 49 s.", "Our DFT code, r²SCAN relaxation (16 atoms, 192 k-points, 8 steps): 15 s on 16 vCPUs (AMD EPYC).", "Our DFT code, r²SCAN single point with band energies (16 atoms, 216 k-points, bands at 208 k-points): 15 s on 16 vCPUs (AMD EPYC).", "Our DFT code, r²SCAN single point with density of states (16 atoms, 96 k-points, 768-point k-mesh for the density of states): 21 s on 16 vCPUs (Intel Xeon).", "Our DFT code, r²SCAN+SOC single point with density of states (16 atoms, 96 k-points, 768-point k-mesh for the density of states): 51 s on 16 vCPUs (AMD EPYC).", "Together these used 44 vCPU-minutes."]}}